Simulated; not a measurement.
{"formula": "PtSi3P2", "space_group": "P1", "property": "self-trapping of a carrier as a small polaron", "of": {"carrier": "hole"}, "method": {"name": "r²SCAN supercell at one k-point, searched from several distortions in PBEsol, with the carrier's self-interaction avoided by taking its energy from an orbital of the distorted, neutral cell and its forces from a run with a twentieth of it", "program": "VASP 6.6.1, with our DFT code for the permittivities", "known_error": "In 34 cases in oxides and halides, of which only three were free holes, it agreed with measurement on whether a carrier traps itself."}, "notes": ["A starting distortion around a single atom was calculated for Pt and Si, and for no other element. Much of the valence-band top lies on Pt.", "Only a few of the crystal's bonds and sites were distorted, so a trap elsewhere isn't ruled out.", "The values leave out spin–orbit coupling."], "structure": {"cell": {"a": 4.868, "b": 5.502, "c": 8.104, "alpha": 91.51, "beta": 93.48, "gamma": 108.03}, "sites": [["Pt", "1a", 0, 0, 0], ["Pt", "1a", 0.1471, 0.283, 0.442], ["Si", "1a", 0.2045, 0.7375, 0.8379], ["Si", "1a", 0.3245, 0.0389, 0.2457], ["Si", "1a", 0.5012, 0.3092, 0.6743], ["Si", "1a", 0.7083, 0.6155, 0.1107], ["Si", "1a", 0.8134, 0.2471, 0.1961], ["Si", "1a", 0.8156, 0.8932, 0.5152], ["P", "1a", 0.339, 0.403, 0.9203], ["P", "1a", 0.4431, 0.682, 0.3273], ["P", "1a", 0.6423, 0.9778, 0.7593], ["P", "1a", 0.9427, 0.5554, 0.6046]], "relaxed_in": "r²SCAN", "starting_structure": "a calculated one from the Materials Project"}, "values": {"trapping_energy_eV": 0.0}, "ground_state": {"method": "r²SCAN", "program": "our DFT code", "energy_above_hull_meV_per_atom": 0, "magnetic_order": "none"}, "notes_on_the_results": {"notes": ["The supercell has 48 atoms, and its images lie 9.7 Å apart. In that cell, at one mean-value k-point, away from Γ, VASP relaxed seven starting distortions with PBEsol, in which none bound the hole, and then the likeliest of them with r²SCAN. In r²SCAN, at that k-point, the undistorted cell's highest filled orbital is 42% on Si, 40% on Pt and 18% on P, counting only what lies within spheres about the atoms.", "No self-trapped hole was found. From the likeliest starting structure it spread too far to count as localised in both functionals, even when the forces that it exerts on the atoms were artificially increased. So the trapping energy is given as 0. A large polaron, wider than the cell, isn't ruled out.", "The remaining notes are on the crystal's structure and ground state.", "At its size, the gap in r²SCAN is typically 20 to 40% too narrow, by our tests, and can be under half the real one."]}, "run_times": {"this_property": ["Our DFT code, r²SCAN single point (12 atoms, 48 k-points): 16 s on 4 vCPUs (AMD EPYC).", "Our DFT code, r²SCAN DFPT Γ-point phonons, permittivity and Born charges with their ground state (12 atoms, 120 k-points, further k-points of its own for the field's response): 2.0 min on 16 vCPUs (AMD EPYC)."]}}